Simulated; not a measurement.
{"formula": "V3W3Al2", "space_group": "R32", "property": "relaxed structure and formation energy", "method": {"name": "r²SCAN", "program": "dft", "known_error": "On magnetic metals in our tests, it missed measured formation enthalpies by 0.08 eV per atom and volumes by 2% on average. Its competing phases and elements may have used any of our builds. Put on one zero, their energies agreed within 0.13 meV per atom in nine of ten, but about one magnetic run in fifty ended in another state."}, "notes": ["A learned potential took the relaxation's first steps, and DFT finished it. No distortion of lower symmetry was looked for, except any that an order of spins or orbitals brings, so the crystal may be unstable against one.", "In our tests the cohesive energies of 22 transition metals missed by 0.4 eV per atom on average, and a compound carries its elements' errors in proportion.", "The states at the Fermi level are averaged over about 0.1 eV.", "The formation energy is relative to bcc V, bcc W and fcc Al.", "Our list of phases has no other structure of this formula, so none was compared."], "caution": "Some of these results are doubtful; see the notes after them.", "structure": {"cell": {"a": 6.92, "c": 8.375}, "sites": [["V", "9d", 0.7402, 0, 0], ["W", "9e", 0.2484, 0, 0.5], ["Al", "6c", 0, 0, 0.2426]], "relaxed_in": "r²SCAN", "before_relaxation": {"source": "a calculated one from the Open Quantum Materials Database", "space_group": "R32", "cell": {"a": 6.952, "c": 8.404}, "sites": [["V", "9d", 0.7391, 0, 0], ["W", "9e", 0.2478, 0, 0.5], ["Al", "6c", 0, 0, 0.2413]]}}, "values": {"formation_energy_eV_per_atom": -0.175, "energy_above_hull_meV_per_atom": 46, "cohesive_energy_eV_per_atom": 5.81, "band_gap_eV": 0.0, "states_at_fermi_level_per_eV_per_atom": 0.81, "unenhanced_sommerfeld_coefficient_mJ_per_K2_per_mol_of_atoms": 1.92, "density_g_per_cm3": 10.88, "volume_Å3_per_atom": 14.47, "magnetic_order": "ferromagnetic", "kind_of_order_is_decided_in_this_method": true, "net_moment_μB_per_formula_unit": 0.85, "formation_energy_with_spin_orbit_eV_per_atom": -0.165, "band_gap_with_spin_orbit_eV": 0.0, "states_at_fermi_level_with_spin_orbit_per_eV_per_atom": 0.87, "dimensions_of_bonding": 3, "is_polar": false, "nearest_neighbours_Å": {"V–W": 2.44, "V–Al": 2.71}, "neighbours": {"V": "6 W (2 at 2.44, 2 at 2.93 and 2 at 3.02 Å), 4 Al at 2.71 Å and 4 V (2 at 2.93 and 2 at 3.11 Å)", "W": "6 V (2 at 2.44, 2 at 2.93 and 2 at 3.02 Å), 4 Al (2 at 2.73 and 2 at 2.76 Å) and 4 W (2 at 2.97 and 2 at 2.98 Å)", "Al": "6 V at 2.71 Å and 6 W (3 at 2.73 and 3 at 2.76 Å) [icosahedron]"}, "lowest_mixture_of_other_formulas": [{"formula": "VAl", "space_group": "P2_1/m", "share_of_atoms": 0.5, "formation_energy_eV_per_atom": -0.351, "structure_is_from": "OQMD"}, {"formula": "VW3", "space_group": "Fm-3m", "share_of_atoms": 0.5, "formation_energy_eV_per_atom": -0.092, "structure_is_from": "the Materials Project"}], "energy_above_that_mixture_meV_per_atom": 46}, "notes_on_the_results": {"notes": ["The values with spin–orbit coupling rest on a further run, with no atom moved and the spins started along c. All the others leave it out. The coupling's change in the states at the Fermi level is only rough, above all near a band's edge, since its tetrahedra aren't corrected for the bands' curvature.", "The hull is built from a list of measured and predicted phases of these elements, in the same method. Most of those were relaxed by a learned potential and then loosely by DFT, which in a few left the potential's cell as it was. Where a further search of such a phase's structure and magnetic order ended lower and lowers the hull, that result counts.", "The relaxed crystal is itself among the listed phases, one from OQMD.", "DFT often gives a metal weak moments that the real one lacks, so this one's may not be real."]}, "run_times": {"relaxation_and_ground_state": ["The learned potential PET-OMat, first guess at the structure, which DFT may not use (8 atoms): 9 s on 4 vCPUs (Intel Xeon).", "r²SCAN single point, 6 runs (8 atoms): from 8 s (500 k-points, light settings) to 30 s (686 k-points, spin-polarised) on 4 vCPUs (AMD EPYC), summing to 1.8 min.", "r²SCAN single point, 5 runs (spin-polarised, light settings): from 18 s (8 atoms, 500 k-points) to 54 s (16 atoms, 250 k-points) on 16 vCPUs (AMD EPYC), summing to 3.0 min.", "r²SCAN relaxation, 2 runs (8 atoms, 5 steps): 10 s (686 k-points) and 20 s (500 k-points, spin-polarised) on 16 vCPUs (AMD EPYC).", "r²SCAN single point with band energies (8 atoms, 686 k-points, bands at 213 k-points, spin-polarised): 20 s on 16 vCPUs (AMD EPYC).", "r²SCAN single point with density of states (8 atoms, 6×6×6 k-mesh, 12×12×12 k-mesh for the density of states, spin-polarised): 16 s on 16 vCPUs (AMD EPYC).", "r²SCAN+SOC single point with density of states (8 atoms, 6×6×6 k-mesh, 12×12×12 k-mesh for the density of states): 35 s on 16 vCPUs (AMD EPYC).", "Together these used 83 vCPU-minutes."]}}